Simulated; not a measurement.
{"conductor": "Mo (bcc)", "space_group": "Im-3m (229)", "shape": "a free-standing (110) film", "atoms_in_the_bare_cut's_repeat": "Mo13", "cover_on_the_upper_face": "H", "nominal_thickness_nm_at_r²SCAN's_lattice": 2.9, "series": ["The (110) films of Mo (bcc), with H on the upper face", "Covers on the 2.90 nm (110) film of Mo (bcc)"], "about": "The ballistic conductance counts the channels that are open along the current, with the atoms at rest. It's the most that this perfect periodic structure could pass, with ideal contacts, and isn't a resistivity: a real line conducts far less once it's longer than a mean free path, and roughness can scatter its surface's states most.", "method": "Plane-wave PAW DFT in VASP, in r²SCAN, PBEsol and RPBE, at 450 eV, with the datasets H and Mo_pv, about 13 Å of vacuum and no dipole correction. The structure is r²SCAN's, and in PBEsol and RPBE it's scaled evenly to that method's own bulk volume, without being relaxed again. The self-consistent run, which gives the work function, has a Gaussian smearing of 0.06 eV, and k-points that span 60 Å or more. In its fixed potential we took the bands and their slopes at 165 k-points in r²SCAN. Our own script then continued each level linearly across its cell of that mesh, found the chemical potential at 300 K, and averaged the number of open channels over the electrons' energies. The bulk's values are calculated likewise, along the same direction. The nominal thickness is that of a layer that holds the conductor's atoms at the bulk's mean volume for an atom. The adsorption energy is over the bare film and half of a molecule of H2, at 0 K and with no zero-point energy, so a negative one binds. 1 fΩ m² is 10⁻¹⁵ Ω m², and one quantum is 77.5 µS.", "structure_found_by": "It's a flat cut through the crystal. It keeps r²SCAN's bulk lattice along its plane, in the shortest repeat. PBEsol relaxed all its atoms, both as cut and from a shaken start with no symmetry. The shaken one ended no lower, to within 6 meV, so r²SCAN then relaxed the other. Longer repeats and other packings weren't searched, so it needn't be the lowest form, and a real film might reconstruct or break up. One H atom in each 2 of those repeats was then set on the upper face at 6 places in turn, and the whole film was shaken and relaxed in PBEsol. Those ended up to 0.00 eV apart, and r²SCAN relaxed the lowest, in any symmetry that it nearly had and that cost it no energy. Other coverages, other orders and starts beneath the face weren't tried. The cover has one atom in every 2 repeats of the bare film, or 7.1 per nm². It's perfectly ordered, so it changes the bands but scatters nothing. Its atoms lie 3.2 Å apart, in rows that are 4.5 Å apart and run at 55° to [1-1-1] and 0° to [001]. r²SCAN's relaxation has 0.1 eV of smearing, and k-points that span 40 Å or more. With those it also tried a start with parallel moments and one with mixed signs. No moment of 0.1 μB stayed that lowers the cell by 3 meV, so the final runs start with no spin.", "tests": "Our sums gave free electrons' exact conductance within 1% in one, two and three dimensions, but they can miscount at a node or a small gap, usually upwards, unless the mesh there is very fine. Several metals' bulk conductances are within about 1% of those that a second code, our DFT code, gave by another method, and CoSi's and CuAl2's within 3%. A finer mesh moved most tested bulks' by at most about 1%. In seven films, of Cu, Ru, Mo, NiAl, MoP, CoSi and NbAs, a cutoff of 600 eV, 5 Å more vacuum, denser k-points or a finer mesh for the bands moved r²SCAN's conductance by at most 1.1%, its excess energy by 0.4% and its work function by 0.03 eV (0.7%). ", "lab_check": "The conductance hasn't been checked against measurements. The work functions missed our check, on 24 clean faces of ten elements, in films of 1.5 nm or more, against Derry, Kern and Worth's recommended values (as arXiv:1902.07811 quotes them). On average r²SCAN's were 0.28 eV (5.9%) off, PBEsol's 0.20 eV (4.2%) and RPBE's 0.41 eV (8.7%), mostly too low, where our mark was 5%. Their changes between faces were 38 to 43% off, against a mark of 35%, though about 89% had the right sign.", "results": {"r²SCAN": {"ballistic_conductance_along": {"[1-1-1]": {"in_quanta_of_2e2_over_h_per_nm_of_width": 42.7, "per_area_of_the_cross_section_per_fOhm_m2": 1.14, "the_bulk's_per_fOhm_m2": 1.2, "over_the_bulk's": 0.947, "over_the_bare_film's": 0.92, "quanta_with_the_chemical_potential_shifted_by_eV": {"-0.2": 39.3, "-0.1": 40.7, "+0.1": 44.5, "+0.2": 47.4}, "conductivity_over_the_bulk's_if_all_states_had_one_lifetime": 0.759}, "[001]": {"in_quanta_of_2e2_over_h_per_nm_of_width": 41.5, "per_area_of_the_cross_section_per_fOhm_m2": 1.11, "the_bulk's_per_fOhm_m2": 1.23, "over_the_bulk's": 0.9, "over_the_bare_film's": 0.87, "quanta_with_the_chemical_potential_shifted_by_eV": {"-0.2": 39.7, "-0.1": 40.8, "+0.1": 42.2, "+0.2": 44.3}, "conductivity_over_the_bulk's_if_all_states_had_one_lifetime": 0.748}}, "density_of_states_at_the_chemical_potential_per_eV_and_atom_of_the_conductor": 0.647, "the_bulk's_density_of_states": 0.543, "mean_of_the_two_faces'_work_functions_eV": 4.56, "adsorption_energy_eV_per_atom": -0.81}, "PBEsol": {"lengths_scaled_by": 0.992, "ballistic_conductance_along": {"[1-1-1]": {"in_quanta_of_2e2_over_h_per_nm_of_width": 44.3, "per_area_of_the_cross_section_per_fOhm_m2": 1.19, "the_bulk's_per_fOhm_m2": 1.29, "over_the_bulk's": 0.923, "over_the_bare_film's": 0.9, "quanta_with_the_chemical_potential_shifted_by_eV": {"-0.2": 41.5, "-0.1": 42.8, "+0.1": 46.6, "+0.2": 50.7}, "conductivity_over_the_bulk's_if_all_states_had_one_lifetime": 0.741}, "[001]": {"in_quanta_of_2e2_over_h_per_nm_of_width": 43.0, "per_area_of_the_cross_section_per_fOhm_m2": 1.16, "the_bulk's_per_fOhm_m2": 1.31, "over_the_bulk's": 0.883, "over_the_bare_film's": 0.866, "quanta_with_the_chemical_potential_shifted_by_eV": {"-0.2": 41.1, "-0.1": 42.1, "+0.1": 44.6, "+0.2": 48.6}, "conductivity_over_the_bulk's_if_all_states_had_one_lifetime": 0.728}}, "density_of_states_at_the_chemical_potential_per_eV_and_atom_of_the_conductor": 0.683, "the_bulk's_density_of_states": 0.584, "mean_of_the_two_faces'_work_functions_eV": 4.66, "adsorption_energy_eV_per_atom": -0.89}, "RPBE": {"lengths_scaled_by": 1.0062, "ballistic_conductance_along": {"[1-1-1]": {"in_quanta_of_2e2_over_h_per_nm_of_width": 43.3, "per_area_of_the_cross_section_per_fOhm_m2": 1.15, "the_bulk's_per_fOhm_m2": 1.22, "over_the_bulk's": 0.942, "over_the_bare_film's": 0.914, "quanta_with_the_chemical_potential_shifted_by_eV": {"-0.2": 39.4, "-0.1": 41.2, "+0.1": 45.1, "+0.2": 48.8}, "conductivity_over_the_bulk's_if_all_states_had_one_lifetime": 0.756}, "[001]": {"in_quanta_of_2e2_over_h_per_nm_of_width": 41.9, "per_area_of_the_cross_section_per_fOhm_m2": 1.11, "the_bulk's_per_fOhm_m2": 1.25, "over_the_bulk's": 0.893, "over_the_bare_film's": 0.873, "quanta_with_the_chemical_potential_shifted_by_eV": {"-0.2": 39.7, "-0.1": 41.0, "+0.1": 43.0, "+0.2": 46.3}, "conductivity_over_the_bulk's_if_all_states_had_one_lifetime": 0.743}}, "density_of_states_at_the_chemical_potential_per_eV_and_atom_of_the_conductor": 0.712, "the_bulk's_density_of_states": 0.602, "mean_of_the_two_faces'_work_functions_eV": 4.4, "adsorption_energy_eV_per_atom": -0.61}}, "agreement_on_the_conductance_per_area": {"[1-1-1]": {"range_across_methods_as_percent_of_their_mean": 4, "it_is": "below the bulk's in every method"}, "[001]": {"range_across_methods_as_percent_of_their_mean": 4, "it_is": "below the bulk's in every method"}}, "inside_the_film": {"about": "In r²SCAN. The shares of the conductance along [1-1-1] weigh each state by its projections on the atoms' spheres, which favour d orbitals.", "layers": 13, "spacings_of_the_top_layers_in_the_bulk_and_here_A": [[2.23, 2.162], [2.23, 2.241], [2.23, 2.234]], "the_cover": {"atoms_per_nm2": 7.1, "height_over_the_conductor's_highest_atom_A": 1.06, "bonds_within_1.25_times_its_shortest_A": {"Mo": [1.95, 2.01, 2.01]}, "percent_of_the_conductance": 0.1}, "percent_of_the_conductance_by_layer_from_the_top": [["Mo2", 11.4], ["Mo2", 6.3], ["Mo2", 7.0], ["Mo2", 7.0], ["Mo2", 7.0], ["Mo2", 7.2], ["Mo2", 7.1], ["Mo2", 7.3], ["Mo2", 7.0], ["Mo2", 7.0], ["Mo2", 6.9], ["Mo2", 6.4], ["Mo2", 12.3]], "surface_states": {"about": "States with over three quarters of their weight within 5 Å of the outermost atoms. We haven't tested which of them are topological.", "percent_of_the_conductance": 12, "percent_of_the_atoms_that_lie_there": 41}}, "structure_in_r²SCAN": {"repeat_A": [[1.821, 2.5753, 0.0], [-3.642, 2.5753, 0.0]], "currents'_directions": {"[1-1-1]": [1.0, 0.0, 0.0], "[001]": [0.577, 0.816, 0.0]}, "atoms_A": [["Mo", -0.006, 0.018, 7.603], ["Mo", 0.904, 1.306, 9.725], ["Mo", -0.007, 0.019, 11.97], ["Mo", 0.904, 1.306, 14.204], ["Mo", -0.007, 0.019, 16.433], ["Mo", 0.903, 1.307, 18.661], ["Mo", -0.008, 0.02, 20.893], ["Mo", 0.902, 1.307, 23.119], ["Mo", -0.009, 0.02, 25.354], ["Mo", 0.901, 1.309, 27.578], ["Mo", -0.012, 0.022, 29.816], ["Mo", 0.907, 1.304, 32.047], ["Mo", 0.029, -0.007, 34.235], ["Mo", -0.917, 2.594, 7.6], ["Mo", -0.006, 3.881, 9.726], ["Mo", -0.917, 2.594, 11.97], ["Mo", -0.007, 3.882, 14.205], ["Mo", -0.917, 2.594, 16.431], ["Mo", -0.008, 3.882, 18.663], ["Mo", -0.919, 2.595, 20.89], ["Mo", -0.009, 3.883, 23.122], ["Mo", -0.92, 2.596, 25.35], ["Mo", -0.01, 3.884, 27.582], ["Mo", -0.92, 2.596, 29.813], ["Mo", -0.008, 3.883, 32.065], ["Mo", -0.924, 2.599, 34.2], ["H", 0.391, 1.669, 35.291]]}, "run_times": ["r²SCAN relaxation of a bulk crystal, in VASP, 2 runs (1 atoms): 13 to 24 s each on 16 vCPUs (AMD EPYC).", "r²SCAN bands of a bulk crystal, in VASP (1 atoms): 185 s on 16 vCPUs (AMD EPYC).", "PBEsol relaxation of a bulk crystal, in VASP, 2 runs (1 atoms): 6 to 12 s each on 16 vCPUs (AMD EPYC).", "PBEsol bands of a bulk crystal, in VASP (1 atoms): 104 s on 16 vCPUs (AMD EPYC).", "RPBE relaxation of a bulk crystal, in VASP, 2 runs (1 atoms): 9 to 10 s each on 16 vCPUs (AMD EPYC).", "RPBE bands of a bulk crystal, in VASP (1 atoms): 79 s on 16 vCPUs (AMD EPYC).", "PBEsol relaxation of a film, in VASP, 2 runs (13 atoms): 993 to 2,656 s each on 16 vCPUs (AMD EPYC).", "r²SCAN relaxation of a film, in VASP (13 atoms): 4,525 s on 16 vCPUs (AMD EPYC).", "r²SCAN single point of a film, in VASP, 3 runs (13 atoms): 1,077 to 5,981 s each on 16 vCPUs (AMD EPYC, Intel Xeon).", "r²SCAN bands of a film, in VASP (13 atoms): 3,092 s on 16 vCPUs (AMD EPYC).", "r²SCAN single point of a bulk crystal, in VASP (1 atoms): 61 s on 16 vCPUs (AMD EPYC).", "PBEsol bands of a film, in VASP (13 atoms): 1,676 s on 16 vCPUs (AMD EPYC).", "PBEsol single point of a bulk crystal, in VASP (1 atoms): 27 s on 16 vCPUs (AMD EPYC).", "RPBE bands of a film, in VASP (13 atoms): 2,065 s on 16 vCPUs (AMD EPYC).", "RPBE single point of a bulk crystal, in VASP (1 atoms): 32 s on 16 vCPUs (AMD EPYC).", "PBEsol relaxation of a film, in VASP, 7 runs (27 atoms): 252 to 5,037 s each on 32 vCPUs (AMD EPYC, Intel Xeon).", "PBEsol relaxation of a film, in VASP, which ended unfinished (27 atoms): 8,319 s on 32 vCPUs (AMD EPYC).", "r²SCAN relaxation of a film, in VASP (27 atoms): 8,836 s on 32 vCPUs (AMD EPYC).", "r²SCAN single point of a film, in VASP, 2 runs (27 atoms): 1,986 to 7,911 s each on 32 vCPUs (AMD EPYC, Intel Xeon).", "r²SCAN bands of a film, in VASP (27 atoms): 4,276 s on 32 vCPUs (AMD EPYC).", "r²SCAN relaxation of a molecule, in VASP, 2 runs (2 atoms): 26 to 31 s each on 16 vCPUs (AMD EPYC).", "r²SCAN single point of a molecule, in VASP (2 atoms): 12 s on 16 vCPUs (AMD EPYC).", "PBEsol bands of a film, in VASP (27 atoms): 4,809 s on 32 vCPUs (AMD EPYC).", "PBEsol single point of a film, in VASP (13 atoms): 422 s on 16 vCPUs (Intel Xeon).", "PBEsol relaxation of a molecule, in VASP, 2 runs (2 atoms): 6 to 11 s each on 16 vCPUs (AMD EPYC, Intel Xeon).", "PBEsol single point of a molecule, in VASP (2 atoms): 7 s on 16 vCPUs (AMD EPYC).", "RPBE bands of a film, in VASP (27 atoms): 3,079 s on 32 vCPUs (AMD EPYC).", "RPBE single point of a film, in VASP (13 atoms): 683 s on 16 vCPUs (AMD EPYC).", "RPBE relaxation of a molecule, in VASP, 2 runs (2 atoms): 6 to 25 s each on 16 vCPUs (AMD EPYC).", "RPBE single point of a molecule, in VASP (2 atoms): 8 s on 16 vCPUs (AMD EPYC)."]}